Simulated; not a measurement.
{"formula": "Cs3NaAu2As2", "space_group": "Pm", "property": "effective masses", "method": {"name": "r²SCAN+rVV10 without spin–orbit coupling or phonons, as the bare bands' conductivity masses, averaged over each edge's carriers at 300 K", "program": "The DFT code and BoltzTraP2 26.3.1", "known_error": "In our tests against HSE06 with spin–orbit coupling, r²SCAN's mean masses were 8% off for the electrons of 12 semiconductors and 13% off for the holes of nine, which were mostly too light."}, "notes": ["A carrier's mass is the harmonic mean over directions.", "The distance to the next band is the least at one k-point, among the states within 0.1 eV of the edge.", "Spin–orbit coupling on its heavy atoms can change the masses markedly.", "Coordinates of k are in the reciprocal axes of the conventional cell."], "caution": "The crystal's structure or ground state is in some doubt; see the notes after the results.", "structure": {"cell": {"a": 6.683, "b": 6.296, "c": 6.574, "beta": 105.82}, "sites": [["Cs", "1a", 0, 0, 0], ["Cs", "1a", 0.3321, 0, 0.6408], ["Cs", "1b", 0.6546, 0.5, 0.9243], ["Na", "1b", 0.3821, 0.5, 0.3286], ["Au", "2c", 0.8077, 0.2426, 0.4486], ["As", "1a", 0.5489, 0, 0.2119], ["As", "1b", 0.0791, 0.5, 0.6318]], "relaxed_in": "r²SCAN+rVV10", "starting_structure": "a calculated one from the Open Quantum Materials Database"}, "values": {"electron_mass_mₑ": 0.49, "electron_masses_by_direction_mₑ": {"along b": 0.3, "at 8° from [10−1]": 0.6, "at 7° from [101]": 0.88}, "electron_density_of_states_mass_mₑ": 0.52, "effective_density_of_conduction_states_at_300_K_per_cm3": 9.5e+18, "conduction_bottom_at": "Γ", "distance_to_the_next_conduction_band_eV": 0.5, "hole_mass_mₑ": 2.5, "hole_masses_by_direction_mₑ": {"along b": 1.6, "along c": 2.2, "normal to the bc plane": 7.3}, "hole_density_of_states_mass_mₑ": 3.8, "effective_density_of_valence_states_at_300_K_per_cm3": 1.9e+20, "valence_top_at": "near k = (0.02, 0.16, −0.04)", "distance_to_the_next_valence_band_eV": 0.48}, "ground_state": {"method": "r²SCAN+rVV10", "program": "dft", "energy_above_hull_meV_per_atom": 51, "magnetic_order": "none"}, "notes_on_the_results": {"notes": ["The remaining notes are on the crystal's structure and ground state.", "At its size, the gap in r²SCAN+rVV10 is typically 20 to 40% too narrow, by our tests, and can be under half the real one."]}, "run_times": {"this_property": ["r²SCAN+rVV10 single point with band energies, 6 runs (8 atoms, 36 k-points): from 14 s (bands at 63 k-points) to 27 s (bands at 220 k-points) on 16 vCPUs (Intel Xeon), summing to 2.1 min.", "r²SCAN+rVV10 single point with band energies (8 atoms, 36 k-points, bands at 1 k-point): 12 s on 4 vCPUs (Intel Xeon).", "BoltzTraP2, band interpolation and Boltzmann transport (8 atoms, 3 bands, 786 irreducible k-points): 22 s on 4 vCPUs (AMD EPYC).", "Together these used 36 vCPU-minutes."]}}